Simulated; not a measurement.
{"formula": "Sr2PdAuN", "space_group": "P4/mmm", "property": "plasma frequency and Fermi velocity", "method": {"name": "r²SCAN", "program": "The DFT code and BoltzTraP2 26.3.1", "known_error": "In our tests on 28 metals, its plasma frequencies missed the measured ones by 13% in the median and were mostly too high, most of all in the magnets Fe and FeSn, at 1.7 and 2.6 times the measured."}, "notes": ["BoltzTraP2 interpolated the bands from 11286 irreducible k-points. The sums over the Fermi surface are at 300 K, without spin–orbit coupling. The plasma frequency is Drude's, unscreened. All electrons are taken to have one mean free path λ, which isn't calculated. Correlations that make electrons heavier are left out.", "These are the figures of the magnetic order that is given, and can change much with that order."], "caution": "The crystal's structure or ground state is in some doubt; see the notes after the results.", "values": {"plasma_frequency_eV": 3.2, "rms_fermi_velocity_1e5_m_per_s": 4.62, "resistivity_times_mean_free_path_1e-16_ohm_m2": 25.1, "lowest_plasma_frequency_eV": 2.51, "highest_plasma_frequency_eV": 4.25, "resistivity_times_mean_free_path_along_best_axis_1e-16_ohm_m2": 14.7, "resistivity_times_mean_free_path_along_worst_axis_1e-16_ohm_m2": 38.6}, "structure": {"cell": {"a": 5.284, "c": 3.97}, "sites": [["Sr", "2e", 0, 0.5, 0.5], ["Pd", "1a", 0, 0, 0], ["Au", "1c", 0.5, 0.5, 0], ["N", "1b", 0, 0, 0.5]], "relaxed_in": "r²SCAN", "starting_structure": "a calculated one from the Alexandria database"}, "ground_state": {"method": "r²SCAN", "program": "dft", "energy_above_hull_meV_per_atom": 55, "magnetic_order": "antiferromagnetic", "kind_of_order_is_decided_in_this_method": false}, "notes_on_the_results": {"notes": ["The plasma frequency is 2.51 eV in the ab plane and 4.25 along c, with a root mean square of 3.20. On their own k-mesh, these sums have 0.41 states per eV and atom at the Fermi level.", "The resistivity times λ is 38.6 × 10⁻¹⁶ Ω m² in the ab plane and 14.7 along c, with a harmonic mean of 25.1.", "The remaining notes are on the crystal's structure and ground state.", "The magnetic order is undecided, since the lowest states are too close to rank with confidence. Only some starts reach its moments, and DFT often gives such a metal moments that the real one lacks, so this one's may not be real."]}, "run_times": {"this_property": ["r²SCAN single point with band energies, 37 runs (10 atoms, 400 k-points, spin-polarised): from 19 s (bands at 48 k-points) to 47 s (bands at 664 k-points) on 16 vCPUs (AMD EPYC), summing to 21 min.", "BoltzTraP2, band interpolation and Boltzmann transport, 5 runs (10 atoms, 12 bands): from 7 s (48 irreducible k-points) to 26 s (1,584 irreducible k-points) on 4 vCPUs, summing to 59 s.", "BoltzTraP2, band interpolation and Boltzmann transport, 2 runs (10 atoms, 12 bands): 1.8 min (4,186 irreducible k-points) and 12 min (11,286 irreducible k-points) on 32 vCPUs (AMD EPYC).", "Together these used 13 vCPU-hours."]}}